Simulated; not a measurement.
{"formula": "Ti5Rh3", "space_group": "P4/mmm", "property": "relaxed structure and formation energy", "method": {"name": "r²SCAN", "program": "dft", "known_error": "On alloys and other crystals with few anions or none in our tests, it missed measured formation enthalpies by 0.05 eV per atom and volumes by 1.5% on average. Its competing phases and elements may have used any of our builds. Put on one zero, their energies agreed within 0.13 meV per atom in nine of ten, but about one magnetic run in fifty ended in another state."}, "notes": ["A learned potential took the relaxation's first steps, and DFT finished it. No distortion of lower symmetry was looked for, except any that an order of spins or orbitals brings, so the crystal may be unstable against one.", "The hull is built from a list of measured and predicted phases of these elements, in the same method. Most of those were relaxed by a learned potential and then loosely by DFT, which in a few left the potential's cell as it was.", "In our tests the cohesive energies of 22 transition metals missed by 0.4 eV per atom on average, and a compound carries its elements' errors in proportion.", "The states at the Fermi level are averaged over about 0.1 eV.", "A label such as Ti1 counts that element's sites, in the structure's order.", "The formation energy is relative to ω-Ti (lower in r²SCAN than its usual form) and fcc Rh.", "Our list of phases has no other structure of this formula, so none was compared."], "values": {"formation_energy_eV_per_atom": -0.692, "energy_above_hull_meV_per_atom": 11, "cohesive_energy_eV_per_atom": 5.66, "band_gap_eV": 0.0, "states_at_fermi_level_per_eV_per_atom": 0.68, "unenhanced_sommerfeld_coefficient_mJ_per_K2_per_mol_of_atoms": 1.6, "density_g_per_cm3": 7.52, "volume_Å3_per_atom": 15.12, "magnetic_order": "none", "dimensions_of_bonding": 3, "is_polar": false, "nearest_neighbours_Å": {"Ti–Rh": 2.64}, "neighbours": {"Ti1": "8 Rh at 2.64 Å and 6 Ti (4 at 3.07 and 2 at 3.13 Å)", "Ti2": "5 Rh (4 at 2.71 and 1 at 3.28 Å) and 9 Ti (4 at 2.76, 4 at 3.07 and 1 at 3.13 Å)", "Ti3": "4 Rh at 2.68 Å and 9 Ti (4 at 2.76, 4 at 3.07 and 1 at 3.15 Å)", "Rh1": "10 Ti (8 at 2.68 and 2 at 3.28 Å) and 4 Rh at 3.07 Å", "Rh2": "8 Ti (4 at 2.64 and 4 at 2.71 Å) and 5 Rh (1 at 3.02 and 4 at 3.07 Å)"}, "lowest_mixture_of_other_formulas": [{"formula": "Ti2Rh", "space_group": "I4/mmm", "share_of_atoms": 0.75, "formation_energy_eV_per_atom": -0.667, "structure_is_from": "the Materials Project"}, {"formula": "TiRh", "space_group": "Cmcm", "share_of_atoms": 0.25, "formation_energy_eV_per_atom": -0.814, "structure_is_by_analogy": true}], "energy_above_that_mixture_meV_per_atom": 11}, "structure": {"cell": {"a": 3.072, "c": 12.821}, "sites": [["Ti", "1a", 0, 0, 0], ["Ti", "2g", 0, 0, 0.2438], ["Ti", "2h", 0.5, 0.5, 0.377], ["Rh", "1b", 0, 0, 0.5], ["Rh", "2h", 0.5, 0.5, 0.1177]], "relaxed_in": "r²SCAN", "before_relaxation": {"source": "a calculated one from the Alexandria database", "space_group": "P4/mmm", "cell": {"a": 3.098, "c": 12.782}, "sites": [["Ti", "1a", 0, 0, 0], ["Ti", "2g", 0, 0, 0.244], ["Ti", "2h", 0.5, 0.5, 0.3767], ["Rh", "1b", 0, 0, 0.5], ["Rh", "2h", 0.5, 0.5, 0.1187]]}}, "notes_on_the_results": {"notes": ["The relaxed crystal is itself among the listed phases, one from Alexandria.", "No lower state came from starting with parallel or opposed spins."]}, "run_times": {"relaxation_and_ground_state": ["The learned potential PET-MAD, first guess at the structure, which DFT may not use (8 atoms): 12 s on 4 vCPUs (AMD EPYC).", "r²SCAN single point, 10 runs: from 8 s (8 atoms, 256 k-points, light settings) to 24 s (16 atoms, 128 k-points, spin-polarised, light settings) on 4 vCPUs (AMD EPYC), summing to 2.5 min.", "r²SCAN single point (16 atoms, 128 k-points, spin-polarised, light settings): 13 s on 16 vCPUs (AMD EPYC).", "r²SCAN relaxation (8 atoms, 288 k-points, 5 steps): 16 s on 4 vCPUs (AMD EPYC).", "r²SCAN single point with band energies (8 atoms, 507 k-points, bands at 198 k-points): 8 s on 16 vCPUs (AMD EPYC).", "Together these used 18 vCPU-minutes."]}}